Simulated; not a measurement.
{"formula": "CdSnAsP", "space_group": "I2_12_12_1", "property": "point defect", "of": {"defect": "In on Cd's site"}, "method": {"name": "HSE06 supercell at one k-point, with the atoms held where r²SCAN+rVV10 left them after a search in PBEsol, and corrected for its size", "program": "VASP 6.6.1, with our DFT code for the band gap and the permittivities, and pydefect 0.10.1 for the correction", "known_error": "Twenty donors' levels were 0.13 eV from measured ones on average, but the eight deeper than 0.1 eV were 0.3 off and the worst 1.2."}, "notes": ["Charges from +1 to −1 were calculated, in a supercell of 48 atoms whose images lie 11.2 Å apart. There, at one mean-value k-point, away from Γ, VASP relaxed eight defect structures with PBEsol, and then, with r²SCAN+rVV10, the best at each charge that the defect held. A relaxation stops, often at its first step in the second functional, once it is predicted to gain under 4 meV more in the first or 8 meV in the second, and that gain is counted. One that runs out of steps may have up to 50 meV left. The size correction (after Kumagai and Oba) uses a static permittivity of 13.5 to 14.3 by axis, from our DFT code's perturbation theory with r²SCAN. That functional gives this crystal a direct gap of only 0.42 eV, so the permittivity is a rough one, from a coarse k-mesh that avoids the points of high symmetry.", "Only the nearest neighbours are listed, so longer bonds may be left out.", "A shallow level's depth isn't the hybrid's own, since the model takes its mass and permittivity from the study in r²SCAN."], "caution": "Some of these results are doubtful; see the notes after them.", "values": {"host_band_gap_eV": 0.75, "stable_charges": [1, 0], "transition_levels": [{"charges": "+1/0", "above_valence_band_eV": 0.75, "below_conduction_band_eV": 0.0, "kind": "shallow donor"}]}, "structure": {"cell": {"a": 5.967, "b": 6.04, "c": 11.78}, "sites": [["Cd", "4c", 0, 0.25, 0.1157], ["Sn", "4c", 0, 0.25, 0.6237], ["As", "4a", 0.2479, 0, 0.25], ["P", "4b", 0.25, 0.5122, 0]], "relaxed_in": "r²SCAN+rVV10", "starting_structure": "a calculated one, made by putting other elements into a structure from the Materials Project or the Crystallography Open Database and relaxing it with the learned potential PET-OMat"}, "ground_state": {"method": "r²SCAN+rVV10", "program": "our DFT code", "energy_above_hull_meV_per_atom": 4, "magnetic_order": "none"}, "notes_on_the_results": {"notes": ["VASP then ran HSE06 on two of the defect's structures and on the perfect cell, with the atoms held. Those are the states that were stable in r²SCAN or might become so, and the hybrid hasn't tested any other charge. The valence-band top is the perfect cell's highest level, moved by r²SCAN's step from its k-point to the true top, and the gap of 0.7 eV is HSE06's by our DFT code. These values leave out spin–orbit coupling, which narrows the ground state's gap by 0.04 eV.", "As the Fermi level rises through the gap, the defect's charge goes from +1 to 0. (+1/0) is shallow: no deeper state of its electron was found, and a hydrogen-like model with a calculated band mass of 0.068 free-electron masses binds it by under 0.01 eV. No negative state was found to be stable in the gap.", "Counting from the valence-band top, the study from r²SCAN+rVV10's energies, in the same gap, has (+1/0) shallow, under 0.01 eV from the conduction-band bottom by a hydrogen-like model.", "At a charge of +1, it has 2 P at 2.58 Å and 2 As at 2.63 Å, where Cd had 2 P at 2.57 Å and 2 As at 2.64 Å.", "In HSE06 some of the charge is in a band at a charge of 0, so that state is left out.", "At a charge of −1 the extra electrons spread widely from each of the search's usual starting structures that settled in PBEsol, whose conduction band lies too low. So four distorted starting structures were relaxed again at a k-point where that band lies 0.23 eV higher. The lowest structure that kept those electrons localised gave no such state back at the usual k-point, with its atoms held. A DX centre isn't ruled out.", "These further numbers aren't settled. A state at a charge of 0 isn't counted, since some of the charge is in a band. If it is counted, then by HSE06's own states, at +1 and 0, (+1/0) lies 0.85 eV inside the conduction band. The energy of so spread an electron depends on the cell. At its one k-point, the perfect crystal's lowest empty level lies 1.15 eV above the conduction-band bottom, and the electron gains up to 0.10 eV by exchange with itself.", "Another form of this crystal is 2 meV per atom lower, so this one may be unstable to a distortion that this supercell can't hold.", "The remaining notes are on the crystal's structure and ground state.", "In r²SCAN+rVV10, a gap as narrow as this crystal's is often half the real one, or less."]}, "run_times": {"this_property": ["Our DFT code, r²SCAN single point, 2 runs (8 atoms): 11 s (48 k-points) and 15 s (200 k-points) on 4 vCPUs (AMD EPYC).", "Our DFT code, r²SCAN single point with band energies (8 atoms, 135 k-points, bands at 115 k-points): 12 s on 16 vCPUs (AMD EPYC).", "Our DFT code, r²SCAN single point with band energies, 2 runs (8 atoms, bands at 4 k-points): 9 s (5×5×5 k-mesh) and 16 s (135 k-points) on 4 vCPUs (AMD EPYC).", "Our DFT code, HSE06 single point (8 atoms, 75 k-points): 52 s on 16 vCPUs (AMD EPYC).", "Our DFT code, r²SCAN DFPT permittivity and Born charges with their ground state (8 atoms, 48 k-points): 4.8 min on 4 vCPUs (AMD EPYC).", "Our DFT code, r²SCAN DFPT Γ-point phonons with their ground state (8 atoms, 48 k-points): 12 min on 16 vCPUs (AMD EPYC).", "pydefect, finite-size charge corrections, 9 runs: 2 s each on 4 vCPUs (AMD EPYC), summing to 18 s.", "Its runs, timed or not, include those on the perfect crystal, and the semilocal search for the defect's structures."]}}